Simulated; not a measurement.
{"formula": "Sr3CaPa2N6", "space_group": "C2/m", "property": "relaxed structure and formation energy", "method": {"name": "r²SCAN", "program": "dft", "known_error": "On compounds of Pa to Cm in our tests, with or without rVV10, it missed over 50 measured formation enthalpies by 0.07 to 0.08 eV per atom and 147 volumes by 2.2% on average. Its competing phases and elements may have used any of our builds. Put on one zero, their energies agreed within 0.13 meV per atom in nine of ten, but about one magnetic run in fifty ended in another state."}, "notes": ["A learned potential took the relaxation's first steps, and DFT finished it. No distortion of lower symmetry was looked for, except any that an order of spins or orbitals brings, so the crystal may be unstable against one.", "The values with spin–orbit coupling rest on a further run, with no atom moved. All the others leave it out. With Pa to Cm we haven't tested the coupling's effect on the formation energy against measurement, and it can differ much between functionals and between programs.", "The hull is built from a list of measured and predicted phases of these elements, in the same method. Most of those were relaxed by a learned potential and then loosely by DFT, which in a few left the potential's cell as it was.", "In our tests the cohesive energies of Th to Cm missed by up to 1 eV per atom.", "A label such as Sr1 counts that element's sites, in the structure's order.", "The formation energy is relative to fcc Sr (ferromagnetic in r²SCAN, unlike the real metal; the moments lower that metal by about 8 meV per Sr atom), fcc Ca, tetragonal Pa and N₂ molecules.", "Our list of phases has no other structure of this formula, so none was compared.", "Few compounds of Pa have been made, so a missing competing phase is likelier than usual.", "Protactinium has no stable isotope, so this crystal is radioactive.", "The gap in r²SCAN is typically 20 to 30% too narrow, by our tests.", "With spin–orbit coupling a gap in r²SCAN is usually too narrow, so it needn't be nearer the real one than the gap without."], "values": {"formation_energy_eV_per_atom": -1.513, "energy_above_hull_meV_per_atom": 29, "cohesive_energy_eV_per_atom": 5.59, "band_gap_eV": 1.25, "gap_is_direct": true, "least_direct_gap_eV": 1.25, "density_g_per_cm3": 6.99, "volume_Å3_per_atom": 16.8, "magnetic_order": "none", "formation_energy_with_spin_orbit_eV_per_atom": -1.528, "band_gap_with_spin_orbit_eV": 1.07, "least_direct_gap_with_spin_orbit_eV": 1.07, "dimensions_of_bonding": 3, "is_polar": false, "nearest_neighbours_Å": {"Pa–N": 2.16, "Ca–N": 2.54, "Sr–N": 2.61}, "neighbours": {"Sr1": "6 N (4 at 2.63 and 2 at 2.76 Å) [SrN₆ octahedron, angles 78 to 102°]", "Sr2": "6 N at 2.61 to 2.81 Å [SrN₆ octahedron, angles 78 to 98°]", "Ca": "6 N (2 at 2.54 and 4 at 2.57 Å) [CaN₆ octahedron, angles 79 to 101°]", "Pa": "6 N (1 at 2.16, 3 at 2.36 and 2 at 2.45 Å), 2 Ca at 3.53 Å, 6 Sr at 3.58 to 3.73 Å and 4 Pa (2 at 3.64 and 2 at 3.69 Å) [PaN₆ octahedron, uneven bonds, angles 80 to 101°]", "N1": "2 Pa at 2.36 Å, 1 Ca at 2.54 Å and 3 Sr (1 at 2.61 and 2 at 2.76 Å)", "N2": "3 Pa (1 at 2.36 and 2 at 2.45 Å) and 3 Sr (1 at 2.76 and 2 at 2.81 Å)", "N3": "1 Pa at 2.16 Å, 2 Ca at 2.57 Å and 3 Sr (2 at 2.63 and 1 at 2.77 Å)"}, "shortest_distances_of_other_pairs_Å": {"Sr–Sr": 3.54, "Sr–Ca": 3.57, "Ca–Ca": 3.64}, "lowest_mixture_of_other_formulas": [{"formula": "Sr2PaN3", "space_group": "Fddd", "share_of_atoms": 0.75, "formation_energy_eV_per_atom": -1.497, "structure_is_from": "Alexandria"}, {"formula": "Ca2PaN3", "space_group": "Fddd", "share_of_atoms": 0.25, "formation_energy_eV_per_atom": -1.677, "structure_is_by_analogy": true}], "energy_above_that_mixture_meV_per_atom": 29}, "structure": {"cell": {"a": 15.661, "b": 3.642, "c": 7.311, "beta": 104.75}, "sites": [["Sr", "2a", 0, 0, 0], ["Sr", "4i", 0.3384, 0, 0.6659], ["Ca", "2c", 0, 0, 0.5], ["Pa", "4i", 0.3359, 0, 0.1751], ["N", "4i", 0.1675, 0, 0.6204], ["N", "4i", 0.1809, 0, 0.0547], ["N", "4i", 0.4786, 0, 0.2442]], "relaxed_in": "r²SCAN", "before_relaxation": {"source": "a calculated one from the Alexandria database", "space_group": "C2/m", "cell": {"a": 15.737, "b": 3.659, "c": 7.343, "beta": 104.69}, "sites": [["Sr", "2a", 0, 0, 0], ["Sr", "4i", 0.3381, 0, 0.6655], ["Ca", "2c", 0, 0, 0.5], ["Pa", "4i", 0.3357, 0, 0.1745], ["N", "4i", 0.1677, 0, 0.6216], ["N", "4i", 0.1812, 0, 0.0532], ["N", "4i", 0.4785, 0, 0.2439]]}}, "notes_on_the_results": {"notes": ["Through its 6 N, Sr1 shares edges with 6 Sr, 2 Ca and 4 Pa, and corners with 4 Ca and 2 Pa. Through its 6 N, Sr2 shares edges with 6 Sr, 2 Ca and 4 Pa, and corners with 1 Ca and 5 Pa. Through its 6 N, Ca shares edges with 6 Sr, 2 Ca and 4 Pa, and corners with 6 Sr. Through its 6 N, Pa shares edges with 6 Sr, 2 Ca and 4 Pa, and corners with 6 Sr.", "No moments survive from a start with parallel spins.", "The band gap is direct, at the zone-boundary point k = (1, 0, 0). Here k is in the reciprocal axes of the conventional cell."]}, "run_times": {"relaxation_and_ground_state": ["The learned potential PET-MAD, first guess at the structure, which DFT may not use (12 atoms): 12 s on 4 vCPUs (AMD EPYC).", "r²SCAN single point, 3 runs (12 atoms): from 12 s (36 k-points) to 16 s (200 k-points) on 4 vCPUs, summing to 44 s.", "r²SCAN relaxation (12 atoms, 60 k-points, 6 steps): 16 s on 16 vCPUs (AMD EPYC).", "r²SCAN single point with band energies (12 atoms, 60 k-points, bands at 86 k-points): 8 s on 16 vCPUs (Intel Xeon).", "r²SCAN single point with band energies (12 atoms, 60 k-points, bands at 11 k-points): 17 s on 4 vCPUs (Intel Xeon).", "r²SCAN+SOC single point with band energies, 2 runs (12 atoms, 36 k-points): 5 s (bands at 10 k-points) and 6 s (with a search for the band edges over many further k-points) on 16 vCPUs (AMD EPYC).", "Together these used 14 vCPU-minutes."]}}